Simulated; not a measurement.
{"formula": "MgCd3O4", "space_group": "Pmmm", "property": "lattice thermal conductivity", "of": {"temperature_K": 300}, "method": {"name": "the phonons' Boltzmann equation with three-phonon, four-phonon and isotope scattering, and wave-like tunnelling between branches, on forces from r²SCAN", "program": "The DFT code, phono3py 4.13 and FourPhonon 1.3, with our own scripts for the force constants", "known_error": "In our tests near 300 K, some in PBEsol, crystals that were too anharmonic for this method or had imaginary modes came out at 0.3 to 4 times the measured value."}, "notes": ["Mg and Cd are ordered here on sites with like surroundings, over which a real sample may mix them at random. The conductivity is the ordered model's. Scattering by disorder is left out, so the disordered alloy's may be several times lower, above all where it mixes unlike masses.", "An element's sites are numbered in the order in which the structure lists them.", "Wavevectors q are in the reciprocal axes of the conventional cell.", "The remaining notes are on the crystal's structure and ground state.", "The gap of an oxide of Zn, Cd, In or tetravalent Sn in r²SCAN is often half the real one."], "caution": "Some of these results are doubtful; see the notes after them.", "structure": {"cell": {"a": 3.233, "b": 4.614, "c": 6.56}, "sites": [["Mg", "1a", 0, 0, 0], ["Cd", "1c", 0, 0, 0.5], ["Cd", "2t", 0.5, 0.5, 0.2448], ["O", "1e", 0, 0.5, 0], ["O", "1g", 0, 0.5, 0.5], ["O", "2s", 0.5, 0, 0.2247]], "relaxed_in": "r²SCAN", "starting_structure": "a calculated one from the Open Quantum Materials Database"}, "values": {"conductivity_W_per_m_K": null}, "ground_state": {"method": "r²SCAN", "program": "dft", "energy_above_hull_meV_per_atom": 66, "magnetic_order": "none"}, "notes_on_the_results": {"notes": ["The conductivity isn't settled, since at 300 K the calculated widths of its phonons are on average 21.6% of their frequencies, counting none as over 100%, and we trust this perturbation theory only up to 8%. Without four-phonon scattering, whose calculated rates are unsure once they are so high, the mean width would be 9.2%. The fitted force constants give no imaginary phonon.", "The solution itself came to 2.64 W/(m K), as a mean over directions. That and the figures below may be far off, and count as no values. In our tests, crystals that were too anharmonic mostly came out at 0.4 to 0.9 times their measured conductivities, but CuI at 4 times. The force constants were fitted to the forces in 140 randomly displaced supercells, with Born charges found by perturbation theory with r²SCAN.", "By direction, the solution came to 2.90 W/(m K) along a, 2.83 along b and 2.20 along c.", "The heat capacity is 2.93 MJ/(m³ K). In displacements as large as classical thermal motion's, the cubic forces are 18% of the harmonic ones. The strongest bonds set that figure, which says little of a loosely held atom. Over all the modes, most of which carry little heat, the phonons' widths are on average 21.6% of their frequencies, and would be 9.2% without four-phonon scattering. Four-phonon collisions make 23% of the scattering of those that carry the heat.", "Half of the heat is carried by phonons below 41 cm⁻¹, and nine tenths below 277, in a spectrum that reaches 548. Half is carried by free paths of over 39 nm, in modes that hold 0.20% of the heat capacity. Half is carried by phonons that are faster than 2.8 km/s, and half by those that live longer than 14 ps. These medians follow whichever modes still carry the heat, so more scattering can raise them.", "By frequency, in steps of 50 cm⁻¹ from zero, the shares of the heat are 58, 16, 8, 3, 3, 3 and 4%, with 5% above 350. By branch, counted from the lowest at each wavevector, the first 6 carry 25, 34, 15, 2, 1 and 2%, and the other 18 together 21%.", "These are the 8 modes with the largest shares of the heat on this mesh of 1,309 wavevectors, each with its number of equivalent wavevectors, its frequency, speed and lifetime, and their joint share: branch 2 at q = (0, 1/11, 0), ×2, 20 cm⁻¹, 2.9 km/s, 160 ps, 7.8%; branch 3 at q = (0, 0, 1/7), ×2, 42 cm⁻¹, 5.6 km/s, 26 ps, 5.2%; branch 1 at q = (0, 1/11, 0), ×2, 20 cm⁻¹, 2.9 km/s, 110 ps, 4.9%; branch 1 at q = (1/17, 0, 0), ×2, 18 cm⁻¹, 2.9 km/s, 120 ps, 4.9%; branch 1 at q = (1/17, 0, 1/7), ×4, 28 cm⁻¹, 2.8 km/s, 58 ps, 4.5%; branch 2 at q = (1/17, 0, 1/7), ×4, 28 cm⁻¹, 2.9 km/s, 52 ps, 4.2%; branch 3 at q = (1/17, 0, 0), ×2, 34 cm⁻¹, 5.5 km/s, 28 ps, 4.1%; branch 2 at q = (0, 0, 1/7), ×2, 22 cm⁻¹, 3.0 km/s, 59 ps, 3.3%. The modes nearest Γ also stand for the longer waves that the mesh misses, so their shares, and those of the lowest frequencies, depend on the mesh. The four-phonon rates are sampled at random, so the lifetime and share of a mode that is scattered mostly that way can be far off.", "It would be 45% higher without four-phonon scattering, the same with one isotope of each element, and the same by relaxation times, which treat every collision as resisting the flow. Tunnelling between modes gives 19% of it, or 0.49 W/(m K), which is left out of the shares of the heat above. Our own correction for the longest sound waves, which phono3py's mesh samples poorly, gives 15% of the conductivity. In grains of 100 nm, whose walls scatter every phonon, it is 1.83 W/(m K), or 69% as much. That includes 0.49 W/(m K) of tunnelling, which was calculated again with the walls' scattering added to the modes' widths. Of the heat in those grains, tunnelling aside, half is carried below 72 cm⁻¹ and nine tenths below 328, and the lowest three branches carry 58%. With tunnelling, the conductivity within such a grain is 2.10 W/(m K) along a, 1.89 along b and 1.49 along c. Tunnelling isn't calculated again for the mean values without four-phonon scattering and with one isotope of each element, but is held at 0.49 W/(m K).", "By the fitted force constants, the lowest optical mode at Γ is 76 cm⁻¹, moving the atoms mostly along b, with 58% of its kinetic energy on O (55% on O1) and 40% on Mg; and the lowest mode of the waves that double the cell, at q = (0, 0, 1/2), is 63 cm⁻¹, moving the atoms mostly along a, with 95% of its kinetic energy on Cd (77% on Cd1 and 18% on Cd2). A mode can be low because its atoms are heavy, so these shares needn't show which atom is held most loosely.", "At 300 K its phonons are strongly damped. Heat then also shifts their frequencies, which is left out, and can change the value by a third or more.", "A separate calculation of its harmonic spectrum, by frozen waves, found no imaginary mode at its own wavevectors."]}, "run_times": {"this_property": ["Drawing of randomly displaced supercells: 1 s on 4 vCPUs (AMD EPYC).", "r²SCAN single point, 110 runs: from 11 s (24 atoms, 18 k-points) to 31 s (40 atoms, 12 k-points) on 4 vCPUs (AMD EPYC), summing to 36 min.", "r²SCAN single point, 34 runs: from 8 s (32 atoms, 24 k-points) to 18 s (40 atoms, 18 k-points) on 16 vCPUs (AMD EPYC), summing to 6.6 min.", "r²SCAN DFPT permittivity and Born charges with their ground state (8 atoms, 360 k-points, further k-points of its own for the field's response): 49 s on 16 vCPUs (AMD EPYC).", "phono3py and FourPhonon, phonon Boltzmann transport with three-phonon scattering and randomly sampled four-phonon processes, after a fit of force constants to given forces (8 atoms, 1,309 three-phonon q-points): 2.7 min on 16 vCPUs (AMD EPYC).", "Together these used 5.1 vCPU-hours."]}}